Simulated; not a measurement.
{"formula": "K3Ho2ScO6", "space_group": "C2/m", "property": "effective masses", "method": {"name": "r²SCAN without spin–orbit coupling or phonons, as the bare bands' conductivity masses, averaged over each edge's carriers at 300 K", "program": "Our DFT code and BoltzTraP2 26.3.1", "known_error": "We have no test with 4f electrons in the core, and in our tests against HSE06 with spin–orbit coupling, r²SCAN's mean masses were 8% off for the electrons of 12 semiconductors and 13% off for the holes of nine, which were mostly too light."}, "notes": ["A carrier's mass is the harmonic mean over directions.", "The distance to the next band is the least at one k-point, among the states within 0.1 eV of the edge.", "Real 4f levels, which are left out, can lie within the gap, and then take the place of a band edge.", "Coordinates of k are in the reciprocal axes of the conventional cell.", "The remaining notes are on the crystal's structure and ground state.", "Ho is calculated as trivalent, with its 4f electrons held in the core, so their moment and levels are left out. Its PAW file is pslibrary's, regenerated with an added f projector that was set by agreement with VASP.", "The gap in r²SCAN is usually too narrow, but the 4f levels that are left out, above all Pr's and Tb's, can really lie inside a wide gap, and make the real one narrower still."], "values": {"electron_mass_mₑ": 0.74, "electron_masses_by_direction_mₑ": {"at 2° from [10−1]": 0.8, "across that direction": 0.71}, "electron_density_of_states_mass_mₑ": 1.4, "effective_density_of_conduction_states_at_300_K_per_cm3": 4e+19, "conduction_bottom_at": "zone-boundary point k = (0, 1, 0)", "distance_to_the_next_conduction_band_eV": 0.72, "hole_mass_mₑ": 2.1, "hole_masses_by_direction_mₑ": {"along a": 1.5, "along b": 1.6, "normal to the ab plane": 7.7}, "hole_density_of_states_mass_mₑ": 4.0, "effective_density_of_valence_states_at_300_K_per_cm3": 2e+20, "valence_top_at": "Γ", "distance_to_the_next_valence_band_eV": 0.0}, "structure": {"cell": {"a": 5.818, "b": 10.077, "c": 6.46, "beta": 107.46}, "sites": [["K", "2a", 0, 0, 0], ["K", "4g", 0, 0.3353, 0], ["Ho", "4h", 0, 0.1667, 0.5], ["Sc", "2d", 0, 0.5, 0.5], ["O", "4i", 0.2405, 0, 0.6824], ["O", "8j", 0.2211, 0.3398, 0.6829]], "relaxed_in": "r²SCAN", "starting_structure": "a calculated one from the Alexandria database"}, "ground_state": {"method": "r²SCAN", "program": "our DFT code", "energy_above_hull_meV_per_atom": 11, "magnetic_order_without_4f_moments": "none"}, "notes_on_the_results": {"notes": ["Two bands meet at the valence top, to within 5 meV."]}, "run_times": {"this_property": ["Our DFT code, r²SCAN single point with band energies (12 atoms, 60 k-points, bands at 88 k-points): 31 s on 4 vCPUs (Intel Xeon).", "Our DFT code, r²SCAN single point with band energies, 4 runs (12 atoms, 60 k-points): from 8 s (bands at 258 k-points) to 20 s (bands at 320 k-points) on 16 vCPUs (Intel Xeon), summing to 48 s.", "BoltzTraP2, band interpolation and Boltzmann transport (12 atoms, 7 bands, 587 irreducible k-points): 8 s on 4 vCPUs (AMD EPYC).", "Together these used 15 vCPU-minutes."]}}